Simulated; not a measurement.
{"material": "amorphous Si₈₈Zr₁₂ oxynitride with 83% N", "nominal_atomic_percent": {"N": 48.61, "O": 9.96, "Si": 36.46, "Zr": 4.97}, "how_its_cells_were_made": "The learned potential PET-MAD-S 1.6 cooled 6 melts of about 99 atoms (starting temperature 3500 to 4200 K) at 77 to 92 K/ps, with its pressure corrected to DFT's, to 45% of their starting temperature, and then to 300 K in a few ps. VASP, in r²SCAN+rVV10 without spin, then relaxed each glass's atoms and volume at 0 K. Springs kept the hot anions from pairing. So fast a quench leaves more disorder than a real glass has, and the composition may really crystallise or unmix.", "cell": "Number 5 of 6. One cell's values scatter about the glass's.", "atoms_in_the_cell": {"N": 48, "O": 10, "Si": 36, "Zr": 5}, "structure": {"method": "A learned potential's quench, last relaxed in r²SCAN+rVV10 by our DFT code.", "cubic_cell_side_angstrom": 10.556, "positions_angstrom": {"N": [[0.7, 1.93, 2.01], [5.06, 2.91, 9.02], [8.82, 7.29, 1.95], [8.12, 7.8, 7.4], [6.11, 3.32, 3.65], [2.26, 2.63, 9.01], [4.27, 9.88, 1.25], [1.65, 0.17, 10.4], [9.78, 6.94, 5.45], [7.99, 10.49, 8.51], [8.47, 9.0, 0.23], [3.86, 7.0, 6.83], [5.86, 0.56, 3.35], [6.51, 8.76, 2.35], [4.16, 0.58, 9.28], [3.63, 2.12, 6.6], [7.46, 3.32, 8.32], [3.72, 4.53, 10.53], [10.53, 9.07, 8.75], [5.46, 8.49, 8.59], [6.18, 3.47, 0.9], [10.49, 0.81, 4.28], [2.78, 9.48, 7.96], [4.89, 5.46, 2.35], [3.54, 1.96, 1.13], [5.24, 0.13, 6.9], [10.41, 9.92, 1.79], [10.53, 5.39, 2.33], [7.89, 4.92, 2.61], [10.24, 3.55, 8.28], [9.26, 1.26, 0.05], [2.81, 2.26, 4.06], [6.79, 1.48, 5.44], [0.43, 7.42, 0.38], [2.3, 10.44, 2.91], [8.98, 4.76, 0.04], [8.6, 4.9, 6.34], [1.12, 4.95, 10.26], [3.44, 5.14, 4.81], [2.28, 4.65, 7.58], [0.97, 1.82, 6.53], [10.02, 6.27, 8.44], [4.08, 7.98, 3.47], [5.93, 6.57, 4.57], [6.29, 8.99, 5.24], [6.01, 5.88, 8.6], [5.1, 4.46, 6.69], [9.79, 9.82, 6.32]], "O": [[2.5, 6.27, 1.73], [1.94, 7.21, 8.75], [1.42, 8.07, 6.26], [8.97, 1.96, 6.59], [4.25, 7.09, 0.02], [10.14, 3.43, 4.29], [6.71, 6.99, 0.24], [0.52, 8.73, 4.01], [6.73, 0.41, 0.57], [8.42, 1.92, 2.97]], "Si": [[3.55, 5.35, 6.55], [0.4, 7.44, 9.23], [8.84, 3.52, 7.27], [9.83, 8.44, 1.14], [4.65, 3.13, 0.23], [0.61, 10.13, 3.28], [9.01, 5.61, 1.57], [3.9, 5.87, 1.02], [1.02, 5.94, 1.15], [2.38, 1.82, 5.59], [4.52, 9.82, 8.2], [8.96, 9.25, 7.77], [0.17, 0.76, 0.79], [8.13, 10.54, 10.25], [1.47, 9.86, 8.96], [2.55, 7.85, 7.37], [4.39, 6.22, 3.87], [10.05, 2.16, 3.32], [6.94, 1.86, 3.76], [5.91, 8.13, 3.86], [1.25, 3.13, 7.69], [6.29, 4.42, 2.38], [2.46, 4.35, 9.4], [9.11, 6.45, 6.96], [3.44, 9.24, 2.58], [10.12, 0.91, 5.96], [0.03, 8.4, 5.51], [5.58, 7.15, 9.61], [5.88, 0.02, 5.26], [5.89, 10.28, 1.85], [10.2, 4.88, 9.39], [3.75, 2.02, 8.34], [3.39, 0.47, 0.23], [5.89, 4.28, 8.19], [7.47, 7.99, 1.2], [2.42, 1.69, 2.5]], "Zr": [[7.96, 3.04, 10.49], [9.32, 5.27, 4.22], [6.07, 7.21, 6.75], [4.59, 3.37, 4.96], [6.85, 1.33, 7.5]]}}, "density": {"method": "The volume that VASP's r²SCAN+rVV10 gave after the learned potential's quench.", "known_error": "It was 4% from the measured density (root mean square) in 45 oxide glasses and dense films.", "g_per_cm3": 3.25}, "thermal_conductivity": {"method": "Calculated by the harmonic theory of Allen and Feldman, in r²SCAN+rVV10 without spin, by our plane-wave PAW DFT code. That relaxed the cell's atoms again at its volume, to 0.003 eV/Å, and found its force constants by perturbation theory, at 500 eV and Γ. They were interpolated to 4×4×4 wavevectors, with the long-ranged forces of the Born charges. A mode's diffusivity sums its couplings to the others by the heat flux, and we gave that sum's delta function a Gaussian's standard deviation of 1.7 meV, which is four spacings of the lower half of the modes. The modes have Bose–Einstein statistics, and the structure is frozen at every temperature. Anharmonicity, the long free paths of sound waves, any electrons' heat and a film's interfaces are left out.", "known_error": "It usually reads low, and it failed its check on films. For about 55 bulk oxide glasses at room temperature, it gave a median 0.8 of the measured value, and 0.65 to 1.1 for eight in ten. About a quarter of those were measured as diffusivities, which we multiplied by our own heat capacities. For 19 oxide and nitride films the median was 0.8 too, but that range was 0.5 to 1.6, and it predicted the changes between one laboratory's films no better than assuming none. In–Zn and In–Ga–Zn oxides read 0.45 to 0.75, and no oxide of Hf or Zr could be checked. Other temperatures are nearly unchecked, and the cold values can be much lower still, as Si₃N₄'s was at 100 K.", "at_300_k_w_per_m_k": 1.06, "along_x_y_and_z_at_300_k_w_per_m_k": [1.04, 1.04, 1.1], "by_temperature_w_per_m_k": {"100 K": 0.422, "150 K": 0.653, "200 K": 0.829, "250 K": 0.962, "300 K": 1.06, "400 K": 1.2, "500 K": 1.28, "600 K": 1.34}}, "dielectric_response": {"method": "Perturbation theory in r²SCAN+rVV10 by our DFT code, on a shifted 2×2×2 mesh, with the ions' part from the harmonic modes at Γ. One soft mode can dominate that part in a cell.", "known_error": "These weren't themselves checked against measurements. In 356 oxide cells both constants were a median 2% above those of a method in VASP, whose static constant erred by about 25% against measured oxides. That one was 1.6 to 1.8 times too high for five of nine films with much La or Zr, and only 0.4 to 0.6 of the four highest measured constants, those of Nb₂O₅, SrTa₂O₆, LaLuO₃ and a bismuth borate.", "electronic_dielectric_constant": 4.3, "static_dielectric_constant": 9.73, "mean_born_charges_e": {"N": -2.51, "O": -2.09, "Si": 3.29, "Zr": 4.6}}, "run_times": ["r²SCAN+rVV10 relaxation, perturbation theory with a field and Allen–Feldman sums in our DFT code (99 atoms): 335 s on 16 vCPUs (AMD EPYC)."]}